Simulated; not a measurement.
{"molecule": "RuCpH(CO)2", "what": "The cross section and rate for the ionisation of dicarbonyl(cyclopentadienyl)hydridoruthenium by electrons, with its polarisability, in the gas", "formula": "C7H6O2Ru", "ligands": {"Cp": "cyclopentadienyl", "CO": "carbonyl"}, "about": "Each species is calculated as one molecule in vacuum, in its lowest form found. Molecules are chosen to fill series, and some have never been made.", "series": ["The ions of MCpH(CO)2, in the gas", "The ions of RuH(CO)2X, in the gas", "The ions of RuCp(CO)2X, in the gas", "The ions of RuCpH(CO)ₙ, in the gas"], "method": {"structure": "The lowest form found of the neutral, a singlet, from starts that the learned potential OrbMol-v2 proposed. It was relaxed in ωB97X-D3(BJ), in PySCF.", "cross_section": "The binary-encounter-Bethe (BEB) model of Kim and Rudd (Phys. Rev. A 50, 3954), a formula with no fitted constant, on the binding and kinetic energies of Hartree–Fock orbitals from PySCF 2.15.1. Those are in def2-TZVP. The level with the largest share (80%) of the orbital that ωB97X-D3(BJ)'s ion lacks is moved to ωB97M-V's vertical ionisation energy, as is any that lies above that, and the others keep Hartree–Fock's energies, which are often too deep. The rates depend strongly on those levels, so they're rougher than the peak. It's the total over all the ions that a collision gives, but leaves out excitation followed by autoionisation. Orbitals of like energies are listed together. Atoms beyond Ne have that basis uncontracted, and SBKJC core potentials, after Huo and Kim (Chem. Phys. Lett. 319, 576). Ionisation from those cores is left out.", "on_G₀W₀'s_levels": "The same sum, on ωB97X-D3(BJ)'s orbitals in that basis, with their binding energies from PySCF's G₀W₀ (density-fitted, by analytic continuation), and with no level moved. Each estimates a band of the photoelectron spectrum, without spin–orbit coupling, though beyond about 20 eV a real band often breaks up into satellites. Levels that DFT puts deeper than 40 eV only keep DFT's energies, and are marked so. A level's make-up is Löwdin's, in the free atoms' orbitals.", "dipole_and_polarisability": "ωB97M-V without its VV10 term, in PySCF, with all electrons in x2c-TZVPPall and diffuse functions. The polarisability is the electronic part alone, from the dipole in small static fields."}, "checks_against_measurements": ["On 1 measured peak cross section of a transition metal's compound, BEB on Hartree–Fock's levels is off by 0.30 Å² (2.0%), but that is too few to judge. BEB on G₀W₀'s levels is off by 9.7%.", "The rates, and the cross sections away from the peak, aren't checked.", "On 23 measured first photoelectron bands of transition metals' compounds (mostly closed shells), G₀W₀ is off by a mean of 0.25 eV (2.6%) and at most 0.7 eV, which passes the limit of 5% that was set beforehand. Their deeper levels aren't checked.", "On 16 measured polarisabilities (of hydrides, halides, three metallocenes and OsO4), ωB97M-V is off by a mean of 0.31 Å³ (3.6%), which passes the limit of 6% that was set beforehand, as do its trends. It had no case like this one, so this counts as unchecked."], "vertical_ionisation_energy_eV": {"ωB97M-V": 8.37, "PBE0-D3(BJ)": 8.35, "r²SCAN-D4": 8.32, "B2GP-PLYP-D3(BJ)": 8.53}, "Hartree–Fock_orbitals_[binding_eV,kinetic_eV,electrons]": [[9.0, 36.8, 2, "moved to the ionisation energy"], [9.7, 38.3, 2], [11.3, 59.0, 4], [11.4, 52.4, 2], [12.2, 34.6, 2], [14.8, 32.1, 2], [15.0, 36.7, 4], [15.6, 35.8, 2], [16.0, 34.4, 2], [16.8, 54.1, 2], [17.3, 51.4, 6], [17.6, 52.2, 2], [18.0, 48.7, 2], [20.0, 26.8, 2], [20.8, 36.2, 4], [21.7, 67.4, 4], [26.9, 41.4, 4], [32.6, 38.6, 2], [40.6, 77.3, 4], [60.6, 59.6, 6], [88.0, 37.2, 2], [307.4, 436.0, 14], [561.7, 794.4, 4]], "BEB_cross_section_Å²": {"10 eV": 0.338, "12 eV": 1.1, "15 eV": 2.77, "20 eV": 6.44, "30 eV": 12.8, "50 eV": 18.6, "70 eV": 20.2, "100 eV": 20.2, "200 eV": 16.6, "500 eV": 10.1, "1000 eV": 6.19}, "its_peak": {"eV": 82, "Å²": 20.4}, "BEB_rate_coefficient_for_Maxwellian_electrons_m³_per_s": {"kT = 2 eV": {"value": 5.9e-16, "with_the_methods'_highest_and_lowest_ionisation_energies": [5.6e-16, 6e-16]}, "kT = 3 eV": {"value": 4.2e-15, "with_the_methods'_highest_and_lowest_ionisation_energies": [4e-15, 4.2e-15]}, "kT = 5 eV": {"value": 2.5e-14, "with_the_methods'_highest_and_lowest_ionisation_energies": [2.5e-14, 2.5e-14]}, "kT = 10 eV": {"value": 1.3e-13, "with_the_methods'_highest_and_lowest_ionisation_energies": [1.3e-13, 1.3e-13]}}, "on_G₀W₀'s_levels": {"G₀W₀_levels_[binding_eV,kinetic_eV,electrons,make-up]": [[8.4, 46.2, 2, "45% C 2p, 34% Ru 4d"], [8.8, 52.8, 2, "56% Ru 4d, 33% C 2p"], [9.4, 61.0, 2, "71% Ru 4d"], [10.1, 44.5, 2, "56% C 2p, 34% Ru 4d"], [10.2, 44.5, 2, "42% Ru 4d, 39% C 2p"], [11.4, 38.7, 2, "37% Ru 4d, 32% H 1s"], [13.7, 36.9, 6, "76% C 2p"], [14.2, 38.2, 2, "65% C 2p, 23% H 1s"], [14.6, 35.6, 2, "64% C 2p, 24% H 1s"], [15.2, 54.1, 4, "66% O 2p, 29% C 2p"], [15.5, 49.8, 6, "48% O 2p, 34% C 2p"], [15.5, 54.7, 2, "28% O 2p, 25% Ru 4d"], [18.2, 27.1, 2, "53% C 2p, 28% H 1s"], [18.4, 65.5, 2, "41% O 2p, 23% C 2s"], [18.5, 46.4, 2, "35% C 2p, 25% C 2s"], [18.6, 39.8, 2, "44% C 2p, 25% C 2s"], [18.6, 54.3, 2, "27% C 2s, 25% O 2p"], [23.2, 42.3, 4, "55% C 2s, 29% C 2p"], [27.6, 39.2, 2, "62% C 2s, 25% C 2p"], [34.2, 78.4, 4, "57% O 2s"], [53.6, 59.9, 6, "97% Ru 4p", "DFT's"], [77.0, 37.4, 2, "93% Ru 4s", "DFT's"], [281.2, 435.4, 14, "99% C 1s", "DFT's"], [524.8, 793.7, 4, "100% O 1s", "DFT's"]], "BEB_cross_section_Å²": {"10 eV": 0.47, "12 eV": 1.7, "15 eV": 3.88, "20 eV": 8.76, "30 eV": 16.1, "50 eV": 22.4, "70 eV": 23.9, "100 eV": 23.6, "200 eV": 19.2, "500 eV": 11.5, "1000 eV": 7.06}, "its_peak": {"eV": 78, "Å²": 24.0}, "BEB_rate_coefficient_for_Maxwellian_electrons_m³_per_s": {"kT = 2 eV": 8.4e-16, "kT = 3 eV": 5.8e-15, "kT = 5 eV": 3.4e-14, "kT = 10 eV": 1.7e-13}, "agreement": "Its first level, at 8.37 eV, is within 1% of ωB97M-V's vertical ionisation energy without its spin–orbit shift. Its peak is 18% above that on Hartree–Fock's levels, and its rate at kT = 3 eV is 39% above theirs."}, "in_ωB97M-V": {"dipole_moment_D": 3.22, "mean_polarisability_Å³": 17.1}, "atoms_in_ωB97X-D3(BJ)_Å": "Ru 0.000 0.000 0.000; C 0.835 -2.051 -0.409; C 1.263 -1.629 0.881; C 0.092 -1.480 1.707; C -1.043 -1.785 0.916; C -0.587 -2.125 -0.407; H 1.482 -2.250 -1.262; H 2.295 -1.492 1.201; H 0.084 -1.190 2.757; H -2.079 -1.770 1.250; H -1.214 -2.434 -1.242; H 0.759 0.498 -1.301; C -1.444 0.959 -0.697; O -2.340 1.524 -1.135; C 0.720 1.533 0.788; O 1.182 2.458 1.282", "run_times": ["ωB97X-D3(BJ) relaxations of a neutral species, with its vibrations, and its single points in four functionals and with spin–orbit coupling, and its ions at that structure, its Hartree–Fock orbitals and its dipole in small fields, in PySCF (16 atoms): 1,985 s on 8 vCPUs (AMD EPYC).", "ωB97X-D3(BJ) single points of a neutral and its cation, with the neutral's Hartree–Fock orbitals and G0W0 levels, in PySCF (16 atoms): 268 s on 8 vCPUs (AMD EPYC)."]}